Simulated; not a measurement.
{"what": "The passage of one Br atom through graphene with no defect.", "series": ["Non-metal atoms through graphene with no defect (the atom changes)", "Br atoms through openings in graphene (the opening changes)", "Br atoms through sheets with no defect (the sheet changes)"], "method": "Plane-wave PAW DFT in VASP 6.6.1, with Gaussian smearing of 0.05 eV, and a correction of the energy for the cell's dipole. Structures, and every value that names no other method, are from r²SCAN+rVV10 on a shifted 2×2 k-mesh, at its own lattice constant. Structures, paths and vibrations are on quicker settings (450 eV, coarser grids and softer datasets), and the values under energies are single points at 500 eV. At each minimum and top the next lower total moment was tried too. So was the next higher, if the free guest and the empty sheet have that much, if moments were opposed, or if the gap for turning a spin was under 1.2 eV. Where a low-lying state had two or more unpaired electrons on separate atoms, one start with those opposed was tried as well. The values of HSE06+D3(BJ), rev-vdW-DF2, RPBE+D3(0) are single points at those structures, from r²SCAN+rVV10's lowest spin state and any of another total within 0.4 eV, and not their own minima or saddles. D3 is added by the library dftd3, with no three-body term. Each value under energies includes the change that r²SCAN+rVV10 gave on a shifted 4×4 k-mesh. The periodic cell is neutral, with one guest, and the sheet free-standing, with no substrate or field. Spin is collinear, with no spin–orbit coupling. Energies are static, with no zero-point or thermal terms, except where they say so.", "search": "The learned potential PET-MAD-S 1.6 proposed the structures: it dropped the atom on up to ten spots of each face (or of one, where they're alike) and put it at 16 random places in the sheet, all within 2.3 Å of the cell's middle, and relaxed 7 ways through, of which 2 had their minima relaxed in DFT. The minima and tops given here were then relaxed in r²SCAN+rVV10, with every atom free and the cell fixed, by our own optimiser. A hop's images were roughly relaxed across it, each with a spring to its proposed place, and its saddle was then converged with no spring. A saddle's order was tested only in the guest's own vibrations. The atom was also dropped on any of the usual sites that those lacked in r²SCAN+rVV10 itself, and straight over the potential's best landing if that lay within the sheet and no other drop had reached it. The path is the lowest over all those hops, which may be joined through copies by symmetry. Hops that looked far lower than the highest weren't climbed. No path was tried on which the atom stays behind in place of one of the sheet's, or carries one away, so a lower route may exist.", "lab_check": "This kind missed its only measured barrier: r²SCAN+rVV10 gives 4.2 eV for H through flat graphene, four times the 1.0 eV that one lab infers for it (Sun et al., arXiv:1912.09220), perhaps of another process. H's binding to graphene is within 3% of a value inferred from its lifetime on graphite, and Si's bond in graphene's vacancy within 4% of its imaged length. Six of seven observed sites or moments are right. The exception is H on h-BN, which is seen on B in a thin film, and here rests unbonded. Nothing is checked for the chalcogenides, or for a barrier at a defect.", "known_errors": "The search can miss a lower path or minimum. Two random cases that were searched again, harder and from another seed, gave the same within 1 meV, which is too few to say how often. The cell's size is still untested for atoms. The other functionals are at the main one's lattice constant, so part of their spread is strain. In graphene and h-BN, RPBE gains about 0.8 eV for each Å by which the sheet's bonds lengthen in all, which can be most of a low barrier, and rev-vdW-DF2 a third of that. ", "definitions": "A minimum counts if the guest has pulled none of the sheet's atoms from its place, or else only where no other was found. A landing is the lowest such one that an atom dropped from that side relaxed into, which can lie within the sheet, or any lower one on the paths at over 0.5 Å from the middle on that side, if the way from there has the same top. A barrier is the path's top over that landing, so it leaves out the energy to get away again afterwards. The binding energy is the free atom's and the empty sheet's, less that of the deepest minimum that counts, which needn't lie on the path. A height is over the sheet's middle plane, as that lies about the atom. ", "doubts": ["Some of these results are doubtful; see the notes after them."], "empty_sheet": {"cell": "C72", "lattice_constant_A": 2.456, "faces_are_alike": true, "widest_straight_channel_radius_to_the_nuclei_A": 1.42, "buckling_A": 0.02, "cell_moment_muB": 0}, "free_atom_moment_muB": {"r²SCAN+rVV10": 1.0, "HSE06+D3(BJ)": 1.0, "rev-vdW-DF2": 1.0, "RPBE+D3(0)": 1.0}, "outcome": "In r²SCAN+rVV10 the top lies 14.2 eV over the free atom, so a landed atom leaves the sheet more easily than it passes, unless leaving has as high a barrier, which wasn't calculated.", "energies": {"barrier_from_above_eV": {"r²SCAN+rVV10": 14.97, "HSE06+D3(BJ)": 15.41, "rev-vdW-DF2": 14.06, "RPBE+D3(0)": 13.82}, "binding_energy_eV": {"r²SCAN+rVV10": 0.74, "HSE06+D3(BJ)": 0.58, "rev-vdW-DF2": 0.86, "RPBE+D3(0)": 0.8}, "top_over_the_free_atom_eV": {"r²SCAN+rVV10": 14.23, "HSE06+D3(BJ)": 14.83, "rev-vdW-DF2": 13.19, "RPBE+D3(0)": 13.01}, "deepest_minimum_over_half_a_molecule_of_Br₂_eV": {"r²SCAN+rVV10": 0.41, "HSE06+D3(BJ)": 0.57, "rev-vdW-DF2": 0.37, "RPBE+D3(0)": 0.31}, "top_over_half_a_molecule_of_Br₂_eV": {"r²SCAN+rVV10": 15.39, "HSE06+D3(BJ)": 15.98, "rev-vdW-DF2": 14.43, "RPBE+D3(0)": 14.13}}, "agreement": {"barrier_from_above": "The 4 functionals span 1.59 eV (11% of r²SCAN+rVV10's value), and agree on the sign.", "binding_energy": "The 4 functionals span 0.28 eV (38% of r²SCAN+rVV10's value), and agree on the sign.", "top_over_the_free_atom": "The 4 functionals span 1.82 eV (13% of r²SCAN+rVV10's value), and agree on the sign."}, "the_guest's_vibrations_per_cm": {"about": "Harmonic, and negative where imaginary. The sheet is held still, so the top's lowest, which is taken as the one along the path, can be real. Those under about 100, or 200 for H, are within the noise.", "at_the_landing_from_above": [19, 24, 67], "at_the_top": [46, 139, 248]}, "what_zero_point_energy_would_add_to_the_barrier_eV": 0.01, "rates": {"about": "Passages a second of an atom at the upper landing, by harmonic transition-state theory with no tunnelling: the prefactor times exp(−barrier/kT). The prefactor has only the guest's own vibrations and zero-point energy, with the sheet held still and soft or imaginary modes taken as at least 50 cm⁻¹, so it's rough, by a factor of ten or more. It leaves out getting away on the far side, and the atom's leaving, pairing or etching the sheet by easier ways.", "at_25_C": {"log10_of_the_prefactor_per_s": 11.1, "log10_of_the_rate_per_s": {"r²SCAN+rVV10": -241.9, "HSE06+D3(BJ)": -249.4, "rev-vdW-DF2": -226.5, "RPBE+D3(0)": -222.5}, "spread_in_decades": 26.9}, "at_400_C": {"log10_of_the_prefactor_per_s": 11.2, "log10_of_the_rate_per_s": {"r²SCAN+rVV10": -100.9, "HSE06+D3(BJ)": -104.2, "rev-vdW-DF2": -94.1, "RPBE+D3(0)": -92.3}, "spread_in_decades": 11.9}}, "landing_from_above": {"height_A": 3.1, "nearest_neighbours_A": {"C": [3.1]}, "moment_in_the_guest's_paw_sphere_muB": 0.34, "guest_bader_charge_e": -0.44, "largest_move_of_a_sheet_atom_A": 0.03, "cell_moment_muB": {"r²SCAN+rVV10": 0.8, "HSE06+D3(BJ)": 0.95, "rev-vdW-DF2": 0.74, "RPBE+D3(0)": 0.75}, "about_the_moments": "On the finer k-mesh r²SCAN+rVV10 gives the cell 0.5 μB, so these moments come partly from the coarser one."}, "top_of_the_path": {"height_A": 1.25, "nearest_neighbours_A": {"C": [1.95, 1.96]}, "moment_in_the_guest's_paw_sphere_muB": 0.03, "guest_bader_charge_e": 0.33, "largest_move_of_a_sheet_atom_A": 2.61, "sheet_bonds_opened": ["C–C from 1.42 to 3.53 Å", "C–C from 1.42 to 3.50 Å"], "cell_moment_muB": {"r²SCAN+rVV10": 1.0, "HSE06+D3(BJ)": 1.0, "rev-vdW-DF2": 1.0, "RPBE+D3(0)": 1.0}, "energy_of_deforming_the_sheet_alone_eV": 15.31}, "path": {"about": "From above to below, in r²SCAN+rVV10 on the quicker settings and the coarser mesh. Energies count from the landing from above, and the images' include the smearing's entropy. Images are only roughly relaxed, on springs, and can lie a few per cent over a saddle. Of two humps in a hop that mirror each other only one was climbed.", "steps": [{"minimum_eV": 0.0, "height_A": 3.1, "nearest_neighbours_A": {"C": [3.1]}}, {"hop": "climbed", "top_eV": 14.79, "images_height_A": [3.1, 3.11, 3.11, 2.85, 2.34, 2.13, 2.04, 1.51, 1.25, 0.23, -0.31, -0.94, -1.5, -2.01, -2.03, -2.18, -2.56, -2.96, -3.08, -3.1], "images_eV": [0.0, 0.01, 0.02, 0.15, 2.02, 9.13, 11.52, 12.96, 14.8, 13.58, 12.87, 12.0, 11.1, 9.88, 7.23, 2.25, 0.34, 0.02, 0.0, 0.0], "images_cell_moment_muB": [0.8, 0.8, 0.8, 0.8, 1.0, 1.0, 1.0, 1.0, 1.0, 1.0, 1.0, 1.0, 0.8, 1.0, 1.0, 1.0, 1.0, 0.8, 0.8, 0.8]}, {"minimum_eV": 0.0, "height_A": -3.1, "nearest_neighbours_A": {"C": [3.1]}}], "higher_paths_tops_eV": [15.78]}, "structures": {"about": "Cartesian positions in Å, from r²SCAN+rVV10, of the guest and then of 24 of the sheet's atoms about its way.", "cell": [[14.737, 0.0, 0.0], [-7.368, 12.762, 0.0], [0.0, 0.0, 14.0]], "empty": ["C 0.00 1.42 0.00", "C 1.23 0.71 0.01", "C -1.23 3.55 0.00", "C 0.00 2.84 0.00", "C 2.46 -2.84 0.00", "C 1.23 -0.71 0.01", "C 2.46 -1.42 0.01", "C 2.46 1.42 0.01", "C 3.68 0.71 0.01", "C 1.23 3.55 0.00", "C 2.46 2.84 0.01", "C 3.68 -0.71 0.01", "C -3.68 0.71 0.00", "C -2.46 -2.84 0.00", "C -1.23 -3.55 0.00", "C -3.68 -0.71 0.00", "C -2.46 -1.42 0.00", "C -2.46 1.42 0.00", "C -1.23 0.71 0.00", "C -2.46 2.84 -0.01", "C 0.00 -2.84 0.01", "C 1.23 -3.55 0.00", "C -1.23 -0.71 0.00", "C 0.00 -1.42 0.01"], "landing_from_above": ["Br 0.05 1.58 3.08", "C 0.00 1.42 -0.01", "C 1.23 0.71 -0.02", "C -1.23 3.54 -0.02", "C 0.00 2.84 -0.02", "C 2.46 -2.84 0.00", "C 1.23 -0.71 -0.01", "C 2.46 -1.42 -0.01", "C 2.46 1.42 -0.02", "C 3.68 0.71 -0.01", "C 1.23 3.54 -0.02", "C 2.45 2.84 -0.02", "C 3.68 -0.71 0.00", "C -3.68 0.71 0.00", "C -2.46 -2.84 0.00", "C -1.23 -3.54 0.00", "C -3.68 -0.71 0.00", "C -2.46 -1.42 0.00", "C -2.46 1.42 -0.01", "C -1.23 0.71 -0.01", "C -2.45 2.84 -0.01", "C 0.00 -2.83 0.00", "C 1.23 -3.54 0.00", "C -1.23 -0.71 -0.01", "C 0.00 -1.42 -0.01"], "top_of_the_path": ["Br -0.09 0.18 1.81", "C -0.76 2.62 2.20", "C 1.39 0.36 0.55", "C -1.29 3.64 0.25", "C -0.18 3.18 1.07", "C 2.51 -2.91 -0.66", "C 1.34 -0.89 -0.05", "C 2.54 -1.51 -0.43", "C 2.44 1.30 0.47", "C 3.68 0.64 0.07", "C 1.18 3.58 0.65", "C 2.39 2.78 0.56", "C 3.73 -0.76 -0.25", "C -3.69 0.77 0.64", "C -2.39 -2.86 0.07", "C -1.21 -3.61 -0.24", "C -3.60 -0.68 0.55", "C -2.35 -1.46 0.47", "C -2.66 1.74 1.06", "C -1.90 1.94 2.20", "C -2.51 2.93 0.25", "C 0.04 -2.95 -0.42", "C 1.26 -3.62 -0.65", "C -1.00 -1.01 0.55", "C 0.10 -1.61 -0.04"]}, "notes_on_the_results": {"doubts": ["The finer k-mesh moved r²SCAN+rVV10's binding energy by 0.12 eV (17%), so it probably depends on the cell's size too."]}, "run_times": ["r²SCAN+rVV10 relaxations of the perfect sheet's unit in VASP, at eight lattice constants (2 atoms): 292 s on 8 vCPUs (AMD EPYC).", "r²SCAN+rVV10 relaxation in VASP, with any trials of other spin states, 8 runs (72 to 73 atoms): 331 to 20,854 s each on 16 vCPUs (AMD EPYC, Intel Xeon).", "a search for resting places and paths, by the learned potential PET-MAD-S 1.6 (73 atoms): 976 s on 8 vCPUs (AMD EPYC).", "r²SCAN+rVV10 relaxation of one image across its path, in VASP, 44 runs (73 atoms): 1,070 to 8,711 s each on 16 vCPUs (AMD EPYC, Intel Xeon).", "r²SCAN+rVV10 search for a saddle in VASP, with the guest's vibrations and any trials of other spin states there, 2 runs (73 atoms): 5,512 to 5,655 s each on 16 vCPUs (AMD EPYC).", "single points in VASP, with any trials of other spin states, by r²SCAN+rVV10, rev-vdW-DF2, RPBE+D3(0), 3 runs (72 to 73 atoms): 2,871 to 19,211 s each on 16 vCPUs (AMD EPYC, Intel Xeon).", "single points in VASP, with any trials of other spin states, by r²SCAN+rVV10, HSE06+D3(BJ), 3 runs (72 to 73 atoms): 2,359 to 4,770 s each on 32 vCPUs (AMD EPYC).", "single points in VASP, with any trials of other spin states, by r²SCAN+rVV10 (72 atoms): 7,706 s on 16 vCPUs (AMD EPYC).", "the guest's vibrations by finite differences, in r²SCAN+rVV10, in VASP (73 atoms): 4,493 s on 16 vCPUs (AMD EPYC).", "single points in VASP, with any trials of other spin states, by r²SCAN+rVV10, rev-vdW-DF2, RPBE+D3(0), 2 runs (1 to 2 atoms): 169 to 364 s each on 8 vCPUs (AMD EPYC).", "single points in VASP, with any trials of other spin states, by r²SCAN+rVV10, HSE06+D3(BJ), 2 runs (1 to 2 atoms): 125 to 276 s each on 8 vCPUs (AMD EPYC).", "single points in VASP, with any trials of other spin states, by r²SCAN+rVV10 (1 atoms): 458 s on 8 vCPUs (AMD EPYC).", "r²SCAN+rVV10 relaxation in VASP, with any trials of other spin states (2 atoms): 178 s on 8 vCPUs (AMD EPYC)."]}